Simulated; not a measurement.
{"material": "Pd3In", "space_group": "I4/mmm (139)", "method": "Plane-wave PAW DFT in our DFT code, on a perfect, fully ordered crystal, which may really be disordered, or stable only at another pressure or temperature. The main method, r²SCAN, relaxed it at 0 K within its space group, and searched its primitive cell for a lower electronic or magnetic state. Its Fermi surface is in r²SCAN, PBEsol, LAK (the meta-GGA of Lebeda, Aschebrock and Kümmel), HSE06 and r²SCAN with spin–orbit coupling, all from that structure and any moments, with no further search. Spin–orbit coupling is left out unless it's named. The interpolated bands were cut into sheets at a row of energies, for a thermal mean at 295 K, and Chambers's formula was summed over the electrons' semiclassical orbits on them, without magnetic breakdown. Except in any section on phonons, the scattering isn't calculated. Every state is assumed to have either the same mean free path λ or the same relaxation time, whose size then cancels from the weak-field Hall coefficient. In r²SCAN, PBEsol, LAK and r²SCAN with spin–orbit coupling the sheets are the program's coarser ones, since the run with the usual ones failed. The Hall tensors for assumed scattering in r²SCAN, PBEsol, LAK and r²SCAN with spin–orbit coupling, at 295 K, and any bands' parts of them, come instead from further runs, in which our own code summed the weak-field limit of Chambers's formula over the sheets' triangles, with no orbits. Those sheets were cut at the usual accuracy, though in r²SCAN, PBEsol, LAK and r²SCAN with spin–orbit coupling without the program's optional refinement.", "definitions": "The Hall tensor R is that of E = (R B) × J, and is negative for electrons. Its mean is a third of its trace. The Hall density is 1/|eR|, from that mean, and counts the carriers only for a single round pocket. ρλ is the resistivity times an equal path, and its mean is that of the mean conductivity. The Hall mobility is the size of the mean R over the mean resistivity, so in an anisotropic metal it mixes directions. It's left out where the anisotropy is extreme, or puts it above the mobility for every choice of axes. The ballistic conductance is per area of the named plane. x lies along a, y in the plane of a and b, and z at right angles to both.", "tests": "Our tests, as shares of a Hall tensor's largest component (or of 0.5e-10 m³/C, if that is more), for assumed scattering: in the main method, finer meshes and sheets moved about 4,000 metals' tensors at 0 K by a median 0.3%, about one in 100 by over 10%, and the worst by 56%. Our own sum over the triangles stands in for the orbits where the usual sheets failed, where ρλ differs over tenfold between directions, or where the tensors at 0 and 295 K lie very far apart. In PBEsol, VASP with BoltzTraP2 repeated 131 cells of up to 8 atoms within a median 2.5% for equal paths and 5% for equal times, though a tenth were over about 20% off, and the worst 73%. The finer settings moved the mean transverse magnetoresistance at 100 T nm by a median 0.3% of itself and up to 20%, where it's over 0.001%. HSE06's k-mesh is twice as coarse as the others', and neither it nor the phonons' meshes were tested.", "lab_check": "Our Hall coefficients missed their lab check, which was fixed beforehand for equal paths. In 15 nonmagnetic compounds at room temperature, two of them silicides and none an aluminide, the main method's differed from the measured ones by a median 59%, with one sign wrong, and 5 of 14 elements' signs were wrong too. For equal times the compounds' differed by 57%, with no sign wrong. With the phonons' own scattering they differed by 39%, with no sign wrong, in the 14 that gave a value. Most of the measurements are of films or were read off figures, and three doubtful ones were left out. Other studies of three of our worst misses, which we looked for only afterwards, differ from those used by up to tenfold and lie nearer to ours, so these figures may overstate our errors up to twofold.", "series": ["The In–Pd system: Hall coefficients", "Crystals in I4/mmm with 2+2+2 Pd and 2 X in the primitive cell: Hall coefficients"], "with_the_phonons'_scattering": {"method": "The linearised Boltzmann equation was solved at 295 K, at each functional's own 0 K lattice and without spin–orbit coupling, with harmonic phonons and their couplings from density-functional perturbation theory. It leaves out thermal expansion, anharmonicity, defects and all other scattering. The mean free path is ρλ over the resistivity, averaged over three axes.", "by_method": {"r²SCAN": {"Hall_coefficient_1e-10_m3_C": {"field along a": 8.6, "field along c": 0.747, "mean": 5.99}, "resistivity_uohm_cm": {"along a": 8.34, "along c": 9.46, "mean": 8.68}, "mean_free_path_nm": 35.8, "Hall_mobility_cm2_V_s": 69.0, "cell_lengths_A": [4.083, 4.083, 15.334]}}, "the_resistivity's_lab_check": "This method missed its lab check. At room temperature the main method differed from the measured phonon-limited resistivities of 10 compounds by a factor of 1.6 on average (7 too low). Studies of one compound can differ by 70%. It differed from 16 less certain values, most of which include defects' resistance, by a factor of 1.9 on average (15 too low)."}, "Hall_coefficient_at_295_K_for_assumed_scattering_1e-10_m3_C": {"r²SCAN": {"equal_mean_free_paths": {"field along a": 14.4, "field along c": 0.561, "mean": 9.81}, "equal_relaxation_times": {"field along a": 9.44, "field along c": 0.965, "mean": 6.62}}, "PBEsol": {"equal_mean_free_paths": {"field along a": 14.9, "field along c": -1.48, "mean": 9.42}, "equal_relaxation_times": {"field along a": 11.7, "field along c": -0.094, "mean": 7.8}}, "LAK": {"equal_mean_free_paths": {"field along a": 11.5, "field along c": 2.06, "mean": 8.35}, "equal_relaxation_times": {"field along a": 7.38, "field along c": 2.32, "mean": 5.69}}, "HSE06": {"equal_mean_free_paths": {"field along a": 14.3, "field along c": 2.34, "mean": 10.3}, "equal_relaxation_times": {"field along a": 9.03, "field along c": 2.0, "mean": 6.68}}, "r²SCAN with spin–orbit coupling": {"equal_mean_free_paths": {"field along a": 15.6, "field along c": 1.08, "mean": 10.8}, "equal_relaxation_times": {"field along a": 11.1, "field along c": 2.12, "mean": 8.1}}}, "its_mean_for_equal_paths": {"sign": "All 5 methods with a value have it positive, though they share that assumption.", "range_across_methods_1e-10_m3_C": 2.45, "as_percent_of_their_mean_size": 25.0}, "from_that_mean": {"r²SCAN": {"sign": "as of holes", "Hall_density_1e22_per_cm3": 0.636, "Hall_density_per_atom": 0.102, "Hall_mobility_for_each_nm_of_path_cm2_V_s": 3.16}, "PBEsol": {"sign": "as of holes", "Hall_density_1e22_per_cm3": 0.663, "Hall_density_per_atom": 0.106, "Hall_mobility_for_each_nm_of_path_cm2_V_s": 2.82}, "LAK": {"sign": "as of holes", "Hall_density_1e22_per_cm3": 0.748, "Hall_density_per_atom": 0.119, "Hall_mobility_for_each_nm_of_path_cm2_V_s": 3.01}, "HSE06": {"sign": "as of holes", "Hall_density_1e22_per_cm3": 0.604, "Hall_density_per_atom": 0.0965, "Hall_mobility_for_each_nm_of_path_cm2_V_s": 3.45}, "r²SCAN with spin–orbit coupling": {"sign": "as of holes", "Hall_density_1e22_per_cm3": 0.579, "Hall_density_per_atom": 0.0926, "Hall_mobility_for_each_nm_of_path_cm2_V_s": 3.47}}, "by_band_in_r²SCAN_for_equal_paths": {"about": "The bands near the Fermi level, upwards in energy, but for those with next to no part. Two that a screw axis sticks together on a face of the zone count as one.", "bands": [{"percent_of_the_conductivity": 0.1, "part_of_the_mean_Hall_coefficient_1e-10_m3_C": 0.015}, {"percent_of_the_conductivity": 56.2, "part_of_the_mean_Hall_coefficient_1e-10_m3_C": 14.9}, {"percent_of_the_conductivity": 42.9, "part_of_the_mean_Hall_coefficient_1e-10_m3_C": -3.58}, {"percent_of_the_conductivity": 0.8, "part_of_the_mean_Hall_coefficient_1e-10_m3_C": -1.52}]}, "magnetoresistance": {"about": "The rise of the resistivity in a field, in % and to no finer than 0.001, for equal paths. It depends only on the field times the path. A mean is over fields and currents along x, y and z. These values have no lab check.", "transverse_mean": {"r²SCAN": {"100 T nm": 3.0, "1000 T nm": 76.0}, "PBEsol": {"100 T nm": 3.1, "1000 T nm": 81.0}, "LAK": {"100 T nm": 2.9, "1000 T nm": 69.0}, "HSE06": {"100 T nm": 3.0, "1000 T nm": 71.0}, "r²SCAN with spin–orbit coupling": {"100 T nm": 2.7, "1000 T nm": 73.0}}, "longitudinal_mean": {"r²SCAN": {"100 T nm": 1.8, "1000 T nm": 48.0}, "PBEsol": {"100 T nm": 1.8, "1000 T nm": 46.0}, "LAK": {"100 T nm": 1.7, "1000 T nm": 43.0}, "HSE06": {"100 T nm": 1.8, "1000 T nm": 44.0}, "r²SCAN with spin–orbit coupling": {"100 T nm": 1.7, "1000 T nm": 48.0}}, "in_r²SCAN_at_100_T_nm": {"field along x": {"current along x": 1.6, "current along y": 2.0, "current along z": 4.2}, "field along y": {"current along x": 2.0, "current along y": 1.6, "current along z": 4.2}, "field along z": {"current along x": 2.7, "current along y": 2.7, "current along z": 2.3}}}, "Fermi_surface": {"r²SCAN": {"rho_lambda_1e-16_ohm_m2": {"along a": 29.4, "along c": 35.1, "mean": 31.1}, "mean_speed_1e5_m_s": 6.63, "ballistic_conductance_1e15_S_m2": {"(001)": 0.218, "(100)": 0.251, "(110)": 0.244, "(101)": 0.247, "(111)": 0.246}}, "PBEsol": {"rho_lambda_1e-16_ohm_m2": {"along a": 30.9, "along c": 39.6, "mean": 33.4}, "mean_speed_1e5_m_s": 5.59, "ballistic_conductance_1e15_S_m2": {"(001)": 0.197, "(100)": 0.236, "(110)": 0.23, "(101)": 0.233, "(111)": 0.231}}, "LAK": {"rho_lambda_1e-16_ohm_m2": {"along a": 26.4, "along c": 30.8, "mean": 27.7}, "mean_speed_1e5_m_s": 7.3, "ballistic_conductance_1e15_S_m2": {"(001)": 0.247, "(100)": 0.28, "(110)": 0.274, "(101)": 0.275, "(111)": 0.277}}, "HSE06": {"rho_lambda_1e-16_ohm_m2": {"along a": 28.5, "along c": 33.2, "mean": 29.9}, "mean_speed_1e5_m_s": 8.38, "ballistic_conductance_1e15_S_m2": {"(001)": 0.228, "(100)": 0.259, "(110)": 0.254, "(101)": 0.256, "(111)": 0.256}}, "r²SCAN with spin–orbit coupling": {"rho_lambda_1e-16_ohm_m2": {"along a": 29.3, "along c": 35.2, "mean": 31.0}, "mean_speed_1e5_m_s": 6.28, "ballistic_conductance_1e15_S_m2": {"(001)": 0.218, "(100)": 0.252, "(110)": 0.245, "(101)": 0.248, "(111)": 0.247}}}, "at_0_K": {"Hall_coefficient_1e-10_m3_C": {"r²SCAN": {"equal_mean_free_paths": {"field along a": 16.1, "field along c": 0.596, "mean": 11.0}, "equal_relaxation_times": {"field along a": 10.1, "field along c": 0.647, "mean": 6.92}}}, "largest_change_of_a_component_with_finer_meshes_and_sheets_in_r²SCAN": {"equal_mean_free_paths": {"1e-10_m3_C": 0.03, "percent_of_the_largest_component": 0.2}, "equal_relaxation_times": {"1e-10_m3_C": 0.05, "percent_of_the_largest_component": 0.5}}}, "copper_calculated_likewise": {"Hall_coefficient_at_295_K_1e-10_m3_C": {"with_the_phonons'_scattering": {"r²SCAN": -0.399, "PBEsol": -0.389, "RPBE": -0.477}, "equal_mean_free_paths": {"r²SCAN": -0.357, "PBEsol": -0.358, "LAK": -0.35, "HSE06": -0.375}, "equal_relaxation_times": {"r²SCAN": -0.452, "PBEsol": -0.453, "LAK": -0.444, "HSE06": -0.472}}, "transverse_magnetoresistance_at_100_T_nm_percent": {"r²SCAN": 0.027, "PBEsol": 0.027, "LAK": 0.027, "HSE06": 0.028}}, "structure_in_r²SCAN": {"conventional_cell": {"lengths_A": [4.0832, 4.0832, 15.3337], "angles_deg": [90.0, 90.0, 90.0]}, "primitive_vectors_A": [[-2.0416, 2.0416, 7.6668], [2.0416, -2.0416, 7.6668], [2.0416, 2.0416, -7.6668]], "fractional_sites": [["Pd", 0.5, 0.0, 0.5], ["Pd", 0.0, 0.5, 0.5], ["Pd", 0.75, 0.25, 0.5], ["Pd", 0.25, 0.75, 0.5], ["Pd", 0.126, 0.126, 0.0], ["Pd", 0.874, 0.874, 0.0], ["In", 0.375, 0.375, 0.0], ["In", 0.625, 0.625, 0.0]]}, "run_times": ["relaxation of the crystal in our DFT code, with no result as it ran out of memory: 920 s on 32 vCPUs (AMD EPYC 9755).", "r²SCAN relaxation of the crystal, with a search for lower electronic states, in our DFT code (8 atoms): 335 s on 60 vCPUs (AMD EPYC).", "r²SCAN Fermi sheets at 295 K, with their orbits in a magnetic field, in our DFT code, in which at least one calculation stopped for want of memory: 175 s on 16 vCPUs (Intel Xeon).", "r²SCAN Fermi sheets at 295 K, with their orbits in a magnetic field, in our DFT code (8 atoms): 202 s on 16 vCPUs (AMD EPYC 9755).", "r²SCAN Fermi sheets at 0 K, with their orbits in a magnetic field, in our DFT code, 2 runs (8 atoms): 37 to 67 s each on 16 vCPUs (AMD EPYC, AMD EPYC 9R45).", "PBEsol Fermi sheets at 295 K, with their orbits in a magnetic field, in our DFT code, in which at least one calculation stopped for want of memory: 124 s on 16 vCPUs (Intel Xeon).", "PBEsol Fermi sheets at 295 K, with their orbits in a magnetic field, in our DFT code (8 atoms): 66 s on 16 vCPUs (AMD EPYC).", "LAK Fermi sheets at 295 K, with their orbits in a magnetic field, in our DFT code, in which at least one calculation stopped for want of memory: 224 s on 16 vCPUs (AMD EPYC).", "LAK Fermi sheets at 295 K, with their orbits in a magnetic field, in our DFT code (8 atoms): 85 s on 16 vCPUs (AMD EPYC).", "HSE06 Fermi sheets at 295 K, with their orbits in a magnetic field, in our DFT code (8 atoms): 698 s on 16 vCPUs (AMD EPYC 9755).", "r²SCAN with spin–orbit coupling Fermi sheets at 295 K, with their orbits in a magnetic field, in our DFT code, in which at least one calculation stopped for want of memory: 170 s on 16 vCPUs (AMD EPYC).", "r²SCAN with spin–orbit coupling Fermi sheets at 295 K, with their orbits in a magnetic field, in our DFT code (8 atoms): 381 s on 16 vCPUs (Intel Xeon).", "r²SCAN phonons and their Hall coefficient, in our DFT code (8 atoms): 6,221 s on 32 vCPUs (AMD EPYC).", "r²SCAN Fermi sheets at 295 K, for the sum over their triangles, in our DFT code (8 atoms): 142 s on 16 vCPUs (Intel Xeon).", "PBEsol Fermi sheets at 295 K, for the sum over their triangles, in our DFT code, in which at least one calculation stopped for want of memory: 131 s on 16 vCPUs (AMD EPYC).", "PBEsol Fermi sheets at 295 K, for the sum over their triangles, in our DFT code (8 atoms): 159 s on 32 vCPUs (Intel Xeon).", "LAK Fermi sheets at 295 K, for the sum over their triangles, in our DFT code (8 atoms): 110 s on 16 vCPUs (Intel Xeon).", "r²SCAN with spin–orbit coupling Fermi sheets at 295 K, for the sum over their triangles, in our DFT code (8 atoms): 171 s on 16 vCPUs (AMD EPYC)."]}